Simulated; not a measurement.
{"formula": "C16H16N4O", "space_group": "P-1", "property": "Bader charges", "method": {"name": "r²SCAN+rVV10, with Bader's analysis of the density", "program": "our DFT code", "known_error": "In our tests on over 100 crystals, our DFT code's and VASP's mean charges of an element differed by 0.01 e in the median, and by about 0.3 e at most, in perchlorates, where our DFT code's match a calculation with all the electrons."}, "notes": ["Sites are numbered by element in the order of the structure's list, and are given only where an element's atoms differ by 0.05 e or more.", "A Bader charge is not an oxidation state: in a salt it's usually smaller, and in an alloy it also counts how the atoms share the space.", "Our own script averages the atoms' charges, and gives any maximum of the density on a bond between two like atoms of a non-metal or metalloid to those atoms.", "The remaining notes are on the crystal's structure and ground state.", "In a crystal of molecules, the gap in r²SCAN+rVV10 was typically 35 to 45% narrower than by G₀W₀ in our tests."], "structure": {"cell": {"a": 7.555, "b": 8.511, "c": 10.883, "alpha": 100.16, "beta": 99.99, "gamma": 105.1}, "sites": [["C", "2i", 0.0523, 0.1862, 0.3663], ["C", "2i", 0.0638, 0.804, 0.9828], ["C", "2i", 0.0711, 0.2287, 0.251], ["C", "2i", 0.0721, 0.8477, 0.8606], ["C", "2i", 0.11, 0.9331, 0.6272], ["C", "2i", 0.1192, 0.4272, 0.6935], ["C", "2i", 0.135, 0.8104, 0.2044], ["C", "2i", 0.1561, 0.4321, 0.8254], ["C", "2i", 0.2144, 0.8922, 0.1028], ["C", "2i", 0.231, 0.9719, 0.8532], ["C", "2i", 0.25, 0.014, 0.7378], ["C", "2i", 0.2448, 0.536, 0.6447], ["C", "2i", 0.282, 0.7604, 0.2869], ["C", "2i", 0.3246, 0.543, 0.9049], ["C", "2i", 0.4104, 0.6482, 0.7239], ["C", "2i", 0.4496, 0.6483, 0.8537], ["H", "2i", -0.0081, 0.3408, 0.6291], ["H", "2i", 0.0834, 0.8949, 0.2669], ["H", "2i", 0.1278, 0.9634, 0.5367], ["H", "2i", 0.1646, 0.2459, 0.4516], ["H", "2i", 0.1972, 0.3215, 0.247], ["H", "2i", 0.2122, 0.5339, 0.5432], ["H", "2i", 0.2399, 0.0273, 0.1263], ["H", "2i", 0.235, 0.5349, 0.1628], ["H", "2i", 0.3426, 0.0337, 0.9385], ["H", "2i", 0.3473, 0.8685, 0.0924], ["H", "2i", 0.3735, 0.1097, 0.7334], ["H", "2i", 0.3584, 0.5452, 1.0058], ["H", "2i", 0.4282, 0.591, 0.2923], ["H", "2i", 0.4183, 0.0824, 0.4725], ["H", "2i", 0.4187, 0.2706, 0.083], ["H", "2i", 0.5048, 0.7337, 0.6841], ["O", "2i", 0.4854, 0.1858, 0.5398], ["N", "2i", 0.0244, 0.3314, 0.8754], ["N", "2i", 0.0648, 0.3197, 1.0004], ["N", "2i", 0.3262, 0.6228, 0.2384], ["N", "2i", 0.3683, 0.8653, 0.3949]], "relaxed_in": "r²SCAN+rVV10", "starting_structure": "a measured one from the Crystallography Open Database"}, "values": {"mean_charges_e": {"C": 0.14, "H": 0.14, "O": -0.82, "N": -0.92}, "charges_of_unlike_sites_e": {"C1": -0.05, "C2": 0.63, "C3": -0.04, "C4": 0.0, "C5": -0.05, "C6": -0.04, "C7": 0.35, "C8": 0.39, "C9": 0.0, "C10": -0.05, "C11": -0.03, "C12": -0.03, "C13": 1.24, "C14": -0.02, "C15": -0.05, "C16": -0.05, "H1": 0.06, "H2": 0.08, "H3": 0.07, "H4": 0.07, "H5": 0.05, "H6": 0.05, "H7": 0.05, "H8": 0.47, "H9": 0.03, "H10": 0.04, "H11": 0.07, "H12": 0.07, "H13": 0.47, "H14": 0.62, "H15": 0.04, "H16": 0.05, "N1": -0.83, "N2": -0.79, "N3": -1.31, "N4": -0.75}, "mean_basin_volumes_Å3": {"C": 10.1, "H": 5.6, "O": 16.7, "N": 13.4}}, "ground_state": {"method": "r²SCAN+rVV10", "program": "our DFT code", "energy_above_hull_meV_per_atom": 238, "magnetic_order": "none"}, "notes_on_the_results": {"notes": ["The remaining notes are on the crystal's structure and ground state.", "Its volume ends 10% smaller than in the measured structure from which it began. The calculation leaves out thermal and zero-point expansion."]}, "run_times": {"this_property": ["Our DFT code, r²SCAN+rVV10 single point with Bader charges (74 atoms, 60 k-points): 22 s on 16 vCPUs (AMD EPYC)."]}}